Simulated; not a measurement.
{"formula": "Ba4B8TeO19", "space_group": "Cc", "property": "band gap", "method": {"name": "HSE06, without phonons or spin–orbit coupling, but for the values that name the coupling", "program": "dft", "known_error": "In our tests on crystals other than halides to which it gave 4 to 6 eV, HSE06 missed 14 measured band gaps by 0.4 eV on average, nearly always too narrow, and 28 edges of absorption by as much, either way."}, "notes": ["HSE06's band edges were sought on its k-mesh, at points where the ground state's bands lie at or near their edges, and where its own levels pointed to a narrower gap. So a place that symmetry doesn't fix is usually taken from those bands, and is only rough.", "The change that spin–orbit coupling makes to the gap is from HSE06 made self-consistent with it.", "Coordinates of k are in the reciprocal axes of the conventional cell."], "values": {"band_gap_eV": 5.65, "gap_type": "indirect", "valence_top_at": "near k = (1, 0.22, 0)", "conduction_bottom_at": "Γ", "least_direct_gap_eV": 5.72, "least_direct_gap_at": "zone-boundary point k = (1, 0, 0)", "band_gap_with_spin_orbit_eV": 5.65, "least_direct_gap_with_spin_orbit_eV": 5.73}, "structure": {"cell": {"a": 11.514, "b": 6.673, "c": 19.795, "beta": 105.73}, "sites": [["Ba", "4a", 0, 0.1006, 0], ["Ba", "4a", 0.1275, 0.3524, 0.2107], ["Ba", "4a", 0.2408, 0.2329, 0.8971], ["Ba", "4a", 0.2794, 0.1438, 0.6868], ["B", "4a", 0.0069, 0.4552, 0.3603], ["B", "4a", 0.0638, 0.3862, 0.536], ["B", "4a", 0.1826, 0.2103, 0.3809], ["B", "4a", 0.248, 0.396, 0.0685], ["B", "4a", 0.2585, 0.2601, 0.5142], ["B", "4a", 0.3661, 0.2494, 0.3272], ["B", "4a", 0.3681, 0.0703, 0.0684], ["B", "4a", 0.4656, 0.4048, 0.8293], ["Te", "4a", 0.4668, 0.351, 0.1983], ["O", "4a", 0.0496, 0.0052, 0.6439], ["O", "4a", 0.0835, 0.064, 0.3758], ["O", "4a", 0.1108, 0.2639, 0.753], ["O", "4a", 0.115, 0.4339, 0.0623], ["O", "4a", 0.1265, 0.415, 0.3686], ["O", "4a", 0.1351, 0.2332, 0.5246], ["O", "4a", 0.2487, 0.1664, 0.3279], ["O", "4a", 0.2552, 0.1831, 0.0526], ["O", "4a", 0.2681, 0.1897, 0.4478], ["O", "4a", 0.2865, 0.4777, 0.5198], ["O", "4a", 0.3071, 0.4475, 0.1434], ["O", "4a", 0.3486, 0.1459, 0.5678], ["O", "4a", 0.369, 0.213, 0.2524], ["O", "4a", 0.3753, 0.4631, 0.3444], ["O", "4a", 0.4226, 0.1932, 0.837], ["O", "4a", 0.4419, 0.1454, 0.0216], ["O", "4a", 0.4413, 0.105, 0.1432], ["O", "4a", 0.4662, 0.408, 0.7536], ["O", "4a", 0.4739, 0.1445, 0.3745]], "relaxed_in": "r²SCAN", "starting_structure": "a calculated one from the Open Quantum Materials Database"}, "ground_state": {"method": "r²SCAN", "program": "dft", "energy_above_hull_meV_per_atom": 0, "band_gap_eV": 4.46, "band_gap_with_spin_orbit_eV": 4.47, "magnetic_order": "none"}, "run_times": {"this_property": ["HSE06 single point with band energies, 2 runs (64 atoms, 9 k-points): 64 s (bands at 2 k-points) and 1.7 min (bands at 7 k-points) on 16 vCPUs (AMD EPYC).", "HSE06+SOC single point with band energies (64 atoms, 9 k-points, bands at 2 k-points): 7.0 min on 32 vCPUs (AMD EPYC).", "Together these used 4.5 vCPU-hours."]}}